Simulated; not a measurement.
{"series": "P adatoms on faces of Ir", "what_changes": "the face", "about": "These values are gathered from the members' own records, and the series may have further members that aren't given here. A pair of members is compared in the methods that have both. The methods disagree on it if two put it in opposite orders, each by more than any stated margin, and it's otherwise too close to tell if one is within that margin. Signs are counted likewise. A percentage is null where the mean size is within the margin. Agreement between methods doesn't show that they're right.", "quantities": [{"quantity": "barrier for hopping, in the easiest direction, in eV", "methods_and_checks": ["Plane-wave PAW in the DFT code. Sites and paths were searched on a learned potential that was corrected to each member's first method, and were converged in every semilocal one, while any hybrid's values are single points. A barrier for hopping is the highest saddle on the lowest route that was found from the adatom's lowest site to a copy of it, less that site's energy. On flat faces, mostly of metals, r²SCAN+rVV10's barriers have a median error of 26% against 87 measurements, which misses our mark of 20%."], "members": [{"member": "Ir(100)", "r²SCAN+rVV10": 1.272, "PBEsol": 1.308, "RPBE": 1.144}, {"member": "Ir(110)", "note": "Its own record lists a doubt.", "PBEsol": 0.439, "r²SCAN+rVV10": 0.415, "RPBE": 0.364}, {"member": "Ir(111)", "r²SCAN+rVV10": 0.554, "PBEsol": 0.524, "RPBE": 0.502}], "agreement": {"margin": 0.02, "all methods": {"on_each_member's_sign": {"agree": 3, "disagree": 0}, "on_each_pair's_order": {"agree": 3, "disagree": 0}}, "PBEsol against r²SCAN+rVV10": {"on_each_member's_sign": {"agree": 3, "disagree": 0}, "on_each_pair's_order": {"agree": 3, "disagree": 0}, "mean_difference": 0.01, "mean_absolute_difference_as_percent_of_the_mean_size": 4.0, "mean_absolute_difference_in_changes_between_members_as_percent_of_their_mean_size": 7.7}, "RPBE against r²SCAN+rVV10": {"on_each_member's_sign": {"agree": 3, "disagree": 0}, "on_each_pair's_order": {"agree": 3, "disagree": 0}, "mean_difference": -0.077, "mean_absolute_difference_as_percent_of_the_mean_size": 10.3, "mean_absolute_difference_in_changes_between_members_as_percent_of_their_mean_size": 9.0}}}, {"quantity": "adsorption energy, in eV", "methods_and_checks": ["Plane-wave PAW in the DFT code. Sites and paths were searched on a learned potential that was corrected to each member's first method, and were converged in every semilocal one, while any hybrid's values are single points. An adsorption energy is from the clean slab and the free atom, and is negative where the atom binds. Against 26 measured adsorption energies of metal atoms, nearly all on metals, r²SCAN+rVV10's median error is 26% (0.53 eV; always guessing the measured median gives 15%), and it binds too strongly in 21. That misses our mark of 10%."], "members": [{"member": "Ir(100)", "r²SCAN+rVV10": -6.724, "PBEsol": -6.986, "RPBE": -5.922}, {"member": "Ir(110)", "note": "Its own record lists a doubt.", "PBEsol": -6.567, "r²SCAN+rVV10": -6.181, "RPBE": -5.42}, {"member": "Ir(111)", "r²SCAN+rVV10": -5.74, "PBEsol": -5.995, "RPBE": -5.072}], "agreement": {"margin": 0.02, "all methods": {"on_each_member's_sign": {"agree": 3, "disagree": 0}, "on_each_pair's_order": {"agree": 3, "disagree": 0}}, "PBEsol against r²SCAN+rVV10": {"on_each_member's_sign": {"agree": 3, "disagree": 0}, "on_each_pair's_order": {"agree": 3, "disagree": 0}, "mean_difference": -0.301, "mean_absolute_difference_as_percent_of_the_mean_size": 4.8, "mean_absolute_difference_in_changes_between_members_as_percent_of_their_mean_size": 13.3}, "RPBE against r²SCAN+rVV10": {"on_each_member's_sign": {"agree": 3, "disagree": 0}, "on_each_pair's_order": {"agree": 3, "disagree": 0}, "mean_difference": 0.744, "mean_absolute_difference_as_percent_of_the_mean_size": 12.0, "mean_absolute_difference_in_changes_between_members_as_percent_of_their_mean_size": 13.6}}}]}